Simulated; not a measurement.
{"material": "amorphous Ga₂O₃", "defect": "Pt in place of Ga", "method": "These results are calculated by density functional theory, in the hybrid HSE06 unless a key names another functional. The film is modelled by 6 periodic cells, with no surface, which were chosen from 8 for a low energy and a wide gap. First the learned potential PET-MAD-S 1.6 quenched them from the melt at about 50 K/ps, with springs to keep hot anions from pairing. r²SCAN then aged each by keeping whichever of over 100 local disturbances lowered it, and r²SCAN+rVV10 relaxed it to zero stress. Plain r²SCAN then relaxed its atoms once more. Each site is a random Ga atom of a cell. The film only relaxes about the defect, and isn't melted or annealed with it, so an impurity that was there during growth may be bonded otherwise. Our plane-wave PAW DFT code relaxed each charge at fixed volume and spin, first in r²SCAN (500 eV) from distorted starts and from the neighbouring charges' structures, and then in HSE06 (450 eV) from the best of those, at the k-point (¼, ¼, ¼), with Γ too for the band edges. Spin–orbit coupling and zero-point motion are left out. Charged cells have Kumagai and Oba's correction, and vertical levels that of Gake et al., both in our own code, with the film's dielectric constants from perturbation theory in r²SCAN, at Γ in one to three of its cells.", "known_error": "In our tests, mostly on vacancies, H and main-group guests in oxides and nitrides, a site's thermodynamic level in HSE06 moved by 0.05 eV in VASP at the same structures (root mean square), by 0.2 in a cell four times as large, and by 0.2 with 60% more starts, which moved a mean of six sites by 0.1. Most hardly moved, and a few by 1 eV or more. Those starts moved HSE06's vertical levels by 0.4 eV, and formation energies in both HSE06 and r²SCAN by 0.2, apart from two sites in Si₃N₄. Where we compared them, HSE06's gaps of such cells lay from about 1.5 eV under measured ones (SiO₂ and AlN) to about 1 over (Nb₂O₅), so whether a level near an edge is in a real film's gap isn't settled.", "check_against_measurements": "In HSE06, eleven vertical levels in amorphous oxides were 0.9 eV from measured absorption, photoemission and detrapping energies (root mean square), which misses our bar of 0.6, though an absorption also has the attraction that these leave out. The error in a change was 1.2 eV, against 2.1 for predicting none. HSE06's thermodynamic levels in two silicate glasses failed against redox potentials in melts: under 80% of pairs were in order, and changes were worse than predicting none. A melt compensates each charge and these cells don't, and the errors follow the defect's charge, by about 1 eV for each unit.", "definitions": "A level is the Fermi level at which two relaxed charges are equal in energy, whatever barrier lies between them. A vertical level keeps the atoms of its first charge, and has no attraction between electron and hole. Each method's edges are its own highest filled and lowest empty levels of the same cell with nothing added. They can be tail states, and they and the film's own traps can lie on the miscoordinated atoms that a fast quench leaves. U is the level at which a charge gains an electron less that at which it loses one. It is given only at sites where every carrier is on or beside the defect, and the spin on the Pt changes in both steps with no bond between anions made or broken, so its mean needn't be the difference of the mean levels. A carrier counts as spread if under about half of it lies in a sphere of 15 atoms' volume. So small a cell can't hold a shallow, hydrogen-like state. A state with no unpaired electron is spin-restricted. Each method has its own state of each charge, which is the lowest that it found, except that one with a spread carrier has to be 0.7 eV lower to count, and one with a carrier trapped elsewhere 0.5 eV. Charges that weren't tried can be lower, as the film itself can trap further carriers. A bond is any contact within 0.45 Å of the covalent radii's sum that no third atom bridges at over 80°. Formation energies have the Fermi level at the method's own valence edge, and exchange atoms with fcc Pt and α-Ga. They leave out what the glass itself gained, where undoing the defect shows a gain. If the Pt held all the change, its formal valence would be the charge plus 3.", "charges_tried": ["+1", "0", "−1", "−2", "−3"], "sites": 6, "levels": [{"charges": "+1/0", "above_valence_edge_in_hse06_ev": {"mean": 2.21, "standard_deviation": 0.55, "sites": 6}, "below_conduction_edge_in_hse06_ev": {"mean": 1.54, "standard_deviation": 0.58, "sites": 6}, "above_valence_edge_by_site_in_hse06_ev": [1.72, 1.46, 2.22, 2.74, 2.85, 2.27], "above_valence_edge_in_r2scan_ev": {"mean": 1.43, "standard_deviation": 0.5, "sites": 6}}, {"charges": "0/−1", "above_valence_edge_in_hse06_ev": {"mean": 2.58, "standard_deviation": 0.37, "sites": 6}, "below_conduction_edge_in_hse06_ev": {"mean": 1.17, "standard_deviation": 0.38, "sites": 6}, "above_valence_edge_by_site_in_hse06_ev": [2.55, 2.2, 2.26, 2.54, 3.22, 2.7], "above_valence_edge_in_r2scan_ev": {"mean": 1.81, "standard_deviation": 0.32, "sites": 6}}, {"charges": "−1/−2", "above_valence_edge_in_hse06_ev": {"mean": 4.34, "standard_deviation": 0.24, "sites": 6}, "below_conduction_edge_in_hse06_ev": {"mean": -0.59, "standard_deviation": 0.17, "sites": 6}, "above_valence_edge_by_site_in_hse06_ev": [4.72, 4.35, 4.45, 4.0, 4.27, 4.24], "above_valence_edge_in_r2scan_ev": {"mean": 3.29, "standard_deviation": 0.24, "sites": 6}, "notes_on_hse06": ["At all 6 sites it lies above the conduction edge, so charge −2 is at best metastable."]}, {"charges": "−2/−3", "above_valence_edge_in_hse06_ev": {"mean": 3.82, "standard_deviation": 0.88, "sites": 6}, "below_conduction_edge_in_hse06_ev": {"mean": -0.07, "standard_deviation": 0.91, "sites": 6}, "above_valence_edge_by_site_in_hse06_ev": [3.06, 2.39, 4.4, 4.59, 4.19, 4.26], "above_valence_edge_in_r2scan_ev": {"mean": 2.93, "standard_deviation": 0.85, "sites": 6}, "notes_on_hse06": ["At 4 of the 6 sites it lies above the conduction edge, so charge −3 is at best metastable.", "At 1 of the 6 sites neither charge is the lowest anywhere in the gap."]}, {"charges": "+1/−1", "above_valence_edge_in_hse06_ev": {"mean": 2.39, "standard_deviation": 0.42, "sites": 6}, "below_conduction_edge_in_hse06_ev": {"mean": 1.35, "standard_deviation": 0.45, "sites": 6}, "above_valence_edge_by_site_in_hse06_ev": [2.14, 1.83, 2.24, 2.64, 3.03, 2.49], "above_valence_edge_in_r2scan_ev": {"mean": 1.62, "standard_deviation": 0.38, "sites": 6}}, {"charges": "−1/−3", "above_valence_edge_in_hse06_ev": {"mean": 4.08, "standard_deviation": 0.39, "sites": 6}, "below_conduction_edge_in_hse06_ev": {"mean": -0.33, "standard_deviation": 0.4, "sites": 6}, "above_valence_edge_by_site_in_hse06_ev": [3.89, 3.37, 4.42, 4.3, 4.23, 4.25], "above_valence_edge_in_r2scan_ev": {"mean": 3.11, "standard_deviation": 0.4, "sites": 6}, "notes_on_hse06": ["At 5 of the 6 sites it lies above the conduction edge, so charge −3 is at best metastable."]}], "vertical_levels": [{"from_charge": "+1", "to_charge": "0", "above_valence_edge_in_hse06_ev": {"mean": 3.44, "standard_deviation": 0.57, "sites": 3}, "below_conduction_edge_in_hse06_ev": {"mean": 0.35, "standard_deviation": 0.6, "sites": 3}, "above_valence_edge_by_site_in_hse06_ev": [2.92, 3.34, 4.06, null, null, null], "notes_on_hse06": ["At 1 of the 6 sites it lies within the conduction band.", "At 3 of the 6 sites there is no value, as a carrier lay away from the defect, the orbital nearest the gap wasn't the defect's, the changed state wasn't found on it, or a calculation failed. The mean leaves such sites out."]}, {"from_charge": "0", "to_charge": "+1", "above_valence_edge_in_hse06_ev": {"mean": 0.47, "standard_deviation": 0.31, "sites": 6}, "below_conduction_edge_in_hse06_ev": {"mean": 3.28, "standard_deviation": 0.3, "sites": 6}, "above_valence_edge_by_site_in_hse06_ev": [0.64, 0.09, 0.21, 0.33, 0.93, 0.6]}, {"from_charge": "0", "to_charge": "−1", "above_valence_edge_in_hse06_ev": {"mean": 4.01, "standard_deviation": 0.35, "sites": 6}, "below_conduction_edge_in_hse06_ev": {"mean": -0.26, "standard_deviation": 0.36, "sites": 6}, "above_valence_edge_by_site_in_hse06_ev": [3.97, 3.85, 3.66, 3.75, 4.6, 4.23], "notes_on_hse06": ["At 5 of the 6 sites it lies within the conduction band."]}, {"from_charge": "−1", "to_charge": "0", "above_valence_edge_in_hse06_ev": {"mean": 1.31, "standard_deviation": 0.3, "sites": 6}, "below_conduction_edge_in_hse06_ev": {"mean": 2.44, "standard_deviation": 0.31, "sites": 6}, "above_valence_edge_by_site_in_hse06_ev": [1.37, 0.99, 0.99, 1.36, 1.8, 1.34]}, {"from_charge": "−2", "to_charge": "−1", "above_valence_edge_in_hse06_ev": {"mean": 1.67, "standard_deviation": 0.71, "sites": 6}, "below_conduction_edge_in_hse06_ev": {"mean": 2.08, "standard_deviation": 0.72, "sites": 6}, "above_valence_edge_by_site_in_hse06_ev": [1.29, 0.5, 1.97, 1.62, 2.39, 2.27]}, {"from_charge": "−2", "to_charge": "−3", "above_valence_edge_in_hse06_ev": {"mean": 4.5, "standard_deviation": 0.7, "sites": 4}, "below_conduction_edge_in_hse06_ev": {"mean": -0.74, "standard_deviation": 0.69, "sites": 4}, "above_valence_edge_by_site_in_hse06_ev": [4.55, 3.5, 5.13, 4.82, null, null], "notes_on_hse06": ["At 3 of the 6 sites it lies within the conduction band.", "At 2 of the 6 sites there is no value, as a carrier lay away from the defect, the orbital nearest the gap wasn't the defect's, the changed state wasn't found on it, or a calculation failed. The mean leaves such sites out."]}, {"from_charge": "−3", "to_charge": "−2", "above_valence_edge_in_hse06_ev": {"mean": 2.37, "standard_deviation": 0.7, "sites": 6}, "below_conduction_edge_in_hse06_ev": {"mean": 1.38, "standard_deviation": 0.73, "sites": 6}, "above_valence_edge_by_site_in_hse06_ev": [1.79, 1.32, 2.44, 3.25, 2.71, 2.71]}], "u_by_charge_in_hse06_ev": {"0": {"mean": 0.37, "standard_deviation": 0.39, "sites": 6}, "−1": {"mean": 1.76, "standard_deviation": 0.48, "sites": 6}, "−2": {"mean": -0.52, "standard_deviation": 1.03, "sites": 6}}, "states_in_hse06": [{"charge": "+1", "sites_by_where_its_carriers_lie": {"on or beside the defect": 6}, "sites_where_it_is_the_lowest_of_the_charges_tried_somewhere_in_the_gap": 6, "sites_by_unpaired_electrons": {"0": 5, "2": 1}, "sites_by_element_with_most_spin": {"Pt": 1}, "spin_on_the_added_Pt_where_the_state_has_unpaired_electrons": {"mean": 0.88, "sites": 1}, "bonds_of_the_added_Pt": {"O": {"mean_number": 5.7, "mean_length_angstrom": 2.01}}, "formation_energy_in_r2scan_ev": {"mean": 3.59, "standard_deviation": 0.5, "sites": 6}}, {"charge": "0", "sites_by_where_its_carriers_lie": {"on or beside the defect": 6}, "sites_where_it_is_the_lowest_of_the_charges_tried_somewhere_in_the_gap": 5, "sites_by_unpaired_electrons": {"1": 6}, "sites_by_element_with_most_spin": {"Pt": 5, "O": 1}, "spin_on_the_added_Pt_where_the_state_has_unpaired_electrons": {"mean": 0.6, "standard_deviation": 0.09, "sites": 6}, "bonds_of_the_added_Pt": {"O": {"mean_number": 4.8, "mean_length_angstrom": 2.05}}, "formation_energy_in_r2scan_ev": {"mean": 5.02, "standard_deviation": 0.38, "sites": 6}}, {"charge": "−1", "sites_by_where_its_carriers_lie": {"on or beside the defect": 6}, "sites_where_it_is_the_lowest_of_the_charges_tried_somewhere_in_the_gap": 6, "sites_by_unpaired_electrons": {"0": 6}, "bonds_of_the_added_Pt": {"O": {"mean_number": 4.0, "mean_length_angstrom": 2.03}, "Ga": {"mean_number": 0.2, "mean_length_angstrom": 2.42}}, "formation_energy_in_r2scan_ev": {"mean": 6.83, "standard_deviation": 0.5, "sites": 6}}, {"charge": "−2", "sites_by_where_its_carriers_lie": {"on or beside the defect": 6}, "sites_where_it_is_the_lowest_of_the_charges_tried_somewhere_in_the_gap": 0, "sites_by_unpaired_electrons": {"1": 6}, "sites_by_element_with_most_spin": {"Pt": 6}, "spin_on_the_added_Pt_where_the_state_has_unpaired_electrons": {"mean": 0.67, "standard_deviation": 0.07, "sites": 6}, "bonds_of_the_added_Pt": {"O": {"mean_number": 3.2, "mean_length_angstrom": 2.12}, "Ga": {"mean_number": 1.0, "mean_length_angstrom": 2.43}}, "formation_energy_in_r2scan_ev": {"mean": 10.12, "standard_deviation": 0.47, "sites": 6}}, {"charge": "−3", "sites_by_where_its_carriers_lie": {"on or beside the defect": 6}, "sites_where_it_is_the_lowest_of_the_charges_tried_somewhere_in_the_gap": 1, "sites_by_unpaired_electrons": {"0": 4, "2": 2}, "sites_by_element_with_most_spin": {"Pt": 2}, "spin_on_the_added_Pt_where_the_state_has_unpaired_electrons": {"mean": 1.11, "standard_deviation": 0.04, "sites": 2}, "bonds_of_the_added_Pt": {"O": {"mean_number": 2.7, "mean_length_angstrom": 2.15}, "Ga": {"mean_number": 1.3, "mean_length_angstrom": 2.4}}, "formation_energy_in_r2scan_ev": {"mean": 13.05, "standard_deviation": 1.23, "sites": 6}}], "film": {"cells": 6, "atoms_in_a_cell": {"Ga": 42, "O": 63}, "atoms_of_all_its_cells_by_number_of_bonds_in_r2scan": {"Ga": {"4": 111, "5": 120, "6": 21}, "O": {"2": 10, "3": 322, "4": 46}}, "density_in_r2scan_rvv10_g_per_cm3": 5.35, "static_dielectric_constant_in_r2scan": 11.3, "electronic_dielectric_constant_in_r2scan": 3.55, "gap_in_hse06_ev": 3.75, "gap_in_r2scan_ev": 2.55, "cells_found_to_trap_one_hole_stably_with_nothing_added_in_hse06": "6 of 6", "level_of_that_hole_above_valence_edge_in_hse06_ev": {"mean": 0.84, "standard_deviation": 0.19, "sites": 6}, "cells_found_to_trap_one_electron_stably_with_nothing_added_in_hse06": "0 of 6"}, "run_times": ["a batch of r²SCAN relaxations in our DFT code, 160 runs (105 atoms): 14 to 868 s each on 16 vCPUs (AMD EPYC, Intel Xeon).", "a batch of r²SCAN single points in our DFT code, 6 runs (105 atoms): 9 to 13 s each on 16 vCPUs (AMD EPYC).", "a batch of HSE06 relaxations in our DFT code, 46 runs (105 atoms): 62 to 1,110 s each on 16 vCPUs (AMD EPYC, Intel Xeon).", "a batch of HSE06 single points in our DFT code, 12 runs (105 atoms): 29 to 1,624 s each on 16 vCPUs (AMD EPYC)."]}